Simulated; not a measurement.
{"formula": "La3Mg3Ir2Pt", "space_group": "P-62m", "property": "optical response and colour of a metal", "method": {"name": "r²SCAN", "program": "dft", "known_error": "In our tests on 21 metals, its reflectance near 633 nm missed the measured one by 4 percentage points in the median, but by 19 to 28 in copper, TiN and AuAl₂, and in an earlier test by 38 in VN."}, "notes": ["The spectrum is that of independent particles, without local fields or spin–orbit coupling. The free electrons' damping isn't calculated, but taken as 0.1 eV. The transitions between bands are smeared by 0.1 eV, and their lifetimes, which would smooth peaks and dips, are left out.", "A reflectance is a flat surface's at normal incidence, and the colour is that of its mirror reflection in daylight. They and ε are means over polarisations. The film is free-standing and has that mean ε, and the sunlight is AM1.5G. The sphere is far smaller than the wavelength, and a value for a range is a mean over photon energy.", "r²SCAN misplaces the f levels of La, so the transitions from or to them are unreliable.", "The lowest plasmon is taken as the first energy at which ε₁ rises through zero with an ε₂ under 2, or under 5 if that zero is sharp. The strongest peak of energy loss can lie far higher. Over 8 eV ε₁ often grazes zero, so the plasmon can be many eV wide, and another zero could have counted. Its energy hasn't been tested against measurement."], "values": {"unscreened_plasma_energy_of_free_electrons_eV": 2.65, "least_unscreened_plasma_energy_over_polarisations_eV": 2.23, "polarisation_of_plasmon_and_onset": "along c", "lowest_plasmon_eV": 11.89, "interband_onset_eV": null, "reflectance_percent": {"450 nm": 53, "550 nm": 53, "633 nm": 54, "650 nm": 55}, "permittivity_at_633_nm": {"ε1": -1.8, "ε2": 18}, "interband_ε2": {"0.5 eV": 95, "0.75 eV": 60, "1 eV": 45, "1.25 eV": 33, "1.5 eV": 23, "2 eV": 18, "3 eV": 13, "5 eV": 7.9}, "plasmonic_quality_−ε1/ε2_at_633_nm": 0.1, "colour_CIELAB": {"L*": 78, "a*": -1, "b*": 1, "C*": 1}, "sunlight_absorbed_by_an_opaque_piece_percent": 40, "daylight_through_a_10_nm_film_percent": 25, "width_of_hyperbolic_range_eV": 0.0, "absorption_of_a_small_sphere_in_water_um2_per_um3": {"400 to 700 nm": 17, "700 to 1350 nm": 5.2}, "mean_interband_ε2_from_800_to_2500_nm": 48}, "structure": {"cell": {"a": 7.559, "c": 4.133}, "sites": [["La", "3f", 0.4215, 0, 0], ["Mg", "3g", 0.7632, 0, 0.5], ["Ir", "2d", "1/3", "2/3", 0.5], ["Pt", "1a", 0, 0, 0]], "relaxed_in": "r²SCAN", "starting_structure": "a calculated one from the Open Quantum Materials Database"}, "ground_state": {"method": "r²SCAN", "program": "dft", "energy_above_hull_meV_per_atom": 0, "magnetic_order": "none"}, "notes_on_the_results": {"notes": ["The free electrons' plasma energy is 2.65 eV (2.2 across c and 3.3 along c). The plasmon is given for light polarised along c, where the crystal conducts best. That polarisation's ε₁ first rises through zero at 1.55 eV, but with an ε₂ of 22 that is too damped to count as a plasmon. The lowest zero that is sharp, or has little loss, is the plasmon at 11.89 eV.", "For light polarised along c, the ε₂ of the transitions between bands is already over 1 at 0.3 eV, the lowest energy that is looked at, so no onset is given. A clear window, in which it stays under 1 just above the plasmon, is looked for only where the plasmon lies under 5 eV.", "At 633 nm, depending on the polarisation, it reflects 52% across c and 56% along c, a contrast of 4 points.", "The absorption of a small sphere of it in water has no strong, clear peak between 0.5 and 5 eV, but rises to 68 μm² per μm³ by 5 eV. The sphere's plasmon needs ε₁ near −3.5 and a small ε₂.", "From 0.3 eV, the lowest energy that is looked at, to 0.64 eV, ε₁ is negative for one polarisation and positive for another, and that is the widest of several such stretches. But to count as hyperbolic it has to be larger in size than ε₂ in both, and no such range is 0.05 eV wide. Within that stretch it comes nearest at 0.35 eV, where ε is 39 + 110i across c and −52 + 127i along c."]}, "run_times": {"this_property": ["r²SCAN single point with independent-particle optics (9 atoms, 396 k-points, 168 bands, k·p interpolation between the k-points): 2.5 min on 4 vCPUs (Intel Xeon)."]}}